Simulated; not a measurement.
{"formula": "LuB2", "space_group": "P6/mmm", "property": "relaxed structure and ground state", "method": {"name": "optB86b-vdW", "program": "VASP 6.6.1", "in_general": "The crystal is relaxed with density functional theory in VASP, a plane-wave PAW code, using optB86b-vdW, a nonlocal van der Waals functional, with spin. DFT starts from a learned potential's guess (PET-MAD or PET-OMat) where that lies near the starting structure, and from the starting structure too where the guess goes far. A few collinear magnetic orders are tried wherever a moment survives, and the relaxation keeps the starting symmetry unless such an order lowers it. All this is at 0 K, for perfectly ordered crystals, without zero-point energy, spin–orbit coupling or a Hubbard U. VASP gives the energies, forces and stresses, and our own optimiser moves the atoms and the cell, with the stress corrected for the finite cutoff."}, "structure": {"cell": {"a": 3.226, "c": 3.685}, "sites": [["Lu", "1a", 0, 0, 0], ["B", "2d", "1/3", "2/3", 0.5]], "relaxed_in": "optB86b-vdW", "starting_structure": "a measured one from the Crystallography Open Database", "before_relaxation": {"space_group": "P6/mmm", "cell": {"a": 3.244, "c": 3.706}, "sites": [["Lu", "1a", 0, 0, 0], ["B", "2d", "1/3", "2/3", 0.5]]}}, "values": {"volume_Å3_per_atom": 11.07, "density_g_per_cm3": 9.83, "formation_energy_eV_per_atom": -0.749, "band_gap_eV": 0.0, "magnetic_order": "none"}, "measured": ["Measured at an unlisted temperature: a = 3.244 Å and c = 3.706 Å (High Temperatures-High Pressures 22, 453, 1990; COD 1510749). The relaxed volume is 1.7% smaller."], "notes_on_the_results": {"notes": ["Relaxed LuB₂: space group P6/mmm, 3 atoms in the primitive cell, 11.07 Å³ per atom, 9.83 g/cm³", "Neighbours: Lu has 12 B at 2.62 Å and 6 Lu at 3.23 Å. B has 3 B at 1.86 Å and 6 Lu at 2.62 Å.", "Formation energy: −0.749 eV per atom, from hcp Lu (space group P6_3/mmc) and α-rhombohedral B (space group R-3m).", "Magnetism: no moments. No lower state came from starting with parallel spins.", "Band gap (optB86b-vdW): none, so it is a metal. The density of states at the Fermi level, averaged over about 0.1 eV, is 0.29 per eV per atom."]}, "run_times": {"this_calculation": ["VASP, optB86b-vdW single point, 3 runs (3 atoms, light settings): from 14 s (900 k-points) to 25 s (180 k-points, spin-polarised) on 16 vCPUs, summing to 57 s.", "The learned potential PET-OMat, finite-difference Hessian to precondition DFT's relaxation, 2 runs (3 atoms): 10 to 11 s each on 4 vCPUs (AMD EPYC).", "VASP, optB86b-vdW relaxation, 2 runs (3 atoms, 3 steps): 34 s (648 k-points) and 69 s (4,335 k-points) on 16 vCPUs (AMD EPYC).", "VASP, optB86b-vdW single point with band energies (3 atoms, 1,584 k-points, bands at 248 k-points): 27 s on 16 vCPUs (AMD EPYC).", "Together these used 51 vCPU-minutes."]}}